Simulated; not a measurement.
{"formula": "KTlBeCl4", "space_group": "P2_1/m", "property": "band gap", "method": {"name": "HSE06, without phonons or spin–orbit coupling, but for the values that name the coupling", "program": "dft", "known_error": "In our tests on ten halides of Tl or Pb, HSE06 without spin–orbit coupling missed the measured gap by 0.3 eV on average, either way."}, "notes": ["HSE06's band edges were sought on its k-mesh, at points where the ground state's bands lie at or near their edges, and where its own levels pointed to a narrower gap. So a place that symmetry doesn't fix is usually taken from those bands, and is only rough.", "The change that spin–orbit coupling makes to the gap is from HSE06 made self-consistent with it.", "In our tests on five halides of Tl or Pb, HSE06's gap with the coupling was 0.4 to 1.0 eV narrower than the measured one.", "Coordinates of k are in the reciprocal axes of the conventional cell."], "structure": {"cell": {"a": 6.319, "b": 6.682, "c": 8.937, "beta": 109.91}, "sites": [["K", "2e", 0.2004, 0.25, 0.0275], ["Tl", "2e", 0.3283, 0.25, 0.5932], ["Be", "2e", 0.8235, 0.25, 0.224], ["Cl", "2e", 0.5983, 0.25, 0.3382], ["Cl", "2e", 0.6689, 0.25, 0.9811], ["Cl", "4f", -0.0237, 0.5059, 0.716]], "relaxed_in": "r²SCAN+rVV10", "starting_structure": "a calculated one from the Alexandria database"}, "values": {"band_gap_eV": 5.8, "gap_type": "direct", "valence_top_at": "near k = (0.01, 0.41, 0.48)", "conduction_bottom_at": "near k = (0.01, 0.41, 0.48)", "least_direct_gap_eV": 5.8, "band_gap_with_spin_orbit_eV": 5.32, "least_direct_gap_with_spin_orbit_eV": 5.32}, "ground_state": {"method": "r²SCAN+rVV10", "program": "dft", "energy_above_hull_meV_per_atom": 0, "band_gap_eV": 5.21, "band_gap_with_spin_orbit_eV": 4.68, "magnetic_order": "none"}, "run_times": {"this_property": ["HSE06 single point with band energies, 2 runs (14 atoms): 11 s (18 k-points, bands at 10 k-points) and 12 s (12 k-points, bands at 5 k-points) on 16 vCPUs (AMD EPYC).", "HSE06+SOC single point with band energies (14 atoms, 12 k-points, bands at 5 k-points): 2.5 min on 16 vCPUs (Intel Xeon).", "Together these used 47 vCPU-minutes."]}}